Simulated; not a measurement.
{"material": "amorphous Al₈₉Si₁₁ oxynitride with 42% N", "family": "amorphous high-κ oxides", "design": {"base": "Al", "second": "Si", "second_percent": 11, "third": null, "third_percent": 0, "fourth": null, "fourth_percent": 0, "nitrogen": 42}, "nominal_atomic_percent": {"Al": 38.95, "N": 23.62, "O": 32.62, "Si": 4.81}, "method": "One cell of this glass, which learned potentials quenched from the melt and DFT then relaxed. One cell's values scatter about the glass's. Springs kept the hot anions from pairing. So fast a quench leaves more disorder than a real glass has, and the composition may really crystallise or unmix. VASP then calculated the cells in r²SCAN+rVV10 at one k-point, without spin. A cell counts as relaxed if no force is over 0.15 eV/Å. A learned potential proposes how the ions follow a strain or a field, and directions in which it slides are pinned. That can leave one cell's modulus a fifth too high. The moduli are Voigt's averages, an upper bound. Neighbours are counted within 1.32 times the cation's usual distance to its three nearest anions, and their means are over the cations. The mean bond length averages each kind of bond's median. The formation energy is from the elements' crystals and molecules, whose runs had their own cutoff and k-meshes, with no correction. The electrons' responses are plain r²SCAN's. The spectrum is of independent electrons on a finer mesh, with the empty bands raised by HSE06's shift. Tauc's line is fitted where α is 30,000 to 200,000 per cm, and no gap is given where it ends well below the cells' lowest transitions. The index is at 633 nm, from ε∞ in a finite field, with that spectrum's dispersion.", "check_against_measurements": {"summary": "Against measurements on dense films and bulk glasses of oxides and oxynitrides, this method's mean error, and its root-mean-square error in a change, were: density 1% low and 5% (45 cases); Young's modulus 18% low and 21% (29 cases); index 1% high and 3% (34 cases); dielectric constant κ 3% low and 37% (76 cases); Tauc gap 13% low and 23% (31 cases, and 1 with no value). Over amorphous materials of all sorts, they were 1% high and 2% for 50 bond lengths, and 1% high and 13% for 53 coordination numbers. No formation energy or thermal conductivity was compared.", "properties": {"density": {"bar": "met", "least_change_taken_as_resolved": "12%"}, "Young's modulus": {"bar": "missed, with an error in a change of 21% (23% among films), against a bar of 11% and 64% for predicting no change", "least_change_taken_as_resolved": "26%"}, "refractive index": {"bar": "missed, with an error in a change of 4.1% among films, against a bar of 3.5% and 19% for predicting no change", "least_change_taken_as_resolved": "7%"}, "dielectric constant κ": {"bar": "missed, with an error in a change of 37% (45% among films), against a bar of 15% and 90% for predicting no change", "least_change_taken_as_resolved": "57%"}, "Tauc gap": {"bar": "missed, with an error in a change of 23%, against a bar of 9% and 39% for predicting no change", "least_change_taken_as_resolved": "26%"}, "mean bond length": {"bar": "missed, with an error in a change of 2.7% among films, against a bar of 2% and 22% for predicting no change", "least_change_taken_as_resolved": "4%"}, "mean coordination number": {"bar": "missed, with an error in a change of 13% (15% among films), against a bar of 10% and 69% for predicting no change", "least_change_taken_as_resolved": "17%"}}}, "atoms_in_the_cell": {"Al": 40, "N": 24, "O": 34, "Si": 5}, "density_g_per_cm3": 3.143, "youngs_modulus_gpa": 200.316, "mean_coordination": 4.244, "mean_bond_length_angstrom": 1.829, "formation_energy_ev_per_atom": -2.368, "static_dielectric_constant": 9.629, "refractive_index": 1.867, "tauc_gap_ev": 4.187, "bulk_modulus_gpa": 149.129, "shear_modulus_gpa": 78.486, "electronic_dielectric_constant": 3.4, "hse06_gap_between_levels_at_gamma_ev": 3.578, "failures": [], "structure_from_the_learned_potential": {"cubic_cell_side_angstrom": 10.361, "positions_angstrom": {"Al": [[4.574, 3.05, 0.512], [7.472, 1.775, 4.116], [8.546, 8.355, 2.447], [1.786, 3.584, 4.482], [7.866, 0.572, 6.645], [4.165, 2.437, 3.096], [2.709, 5.762, 9.581], [9.201, 6.14, 5.417], [5.88, 4.501, 9.08], [0.508, 7.265, 7.72], [6.28, 4.486, 3.087], [0.364, 8.472, 4.648], [9.635, 7.787, 10.247], [2.283, 8.697, 9.606], [6.005, 3.266, 6.229], [7.48, 8.523, 5.228], [7.742, 2.199, 9.379], [6.034, 5.957, 6.1], [2.588, 6.723, 4.594], [2.146, 1.374, 0.329], [1.046, 7.149, 1.718], [5.231, 7.812, 2.756], [8.812, 2.789, 1.927], [3.438, 3.101, 8.296], [6.621, 6.642, 0.697], [9.755, 0.318, 0.292], [7.937, 8.336, 8.456], [3.793, 5.571, 1.996], [3.569, 1.42, 5.939], [5.546, 10.18, 4.067], [0.751, 0.133, 7.843], [8.747, 5.175, 8.567], [4.95, 7.918, 8.594], [2.624, 9.23, 3.794], [4.291, 8.782, 6.222], [0.46, 2.767, 9.058], [6.871, 9.296, 0.276], [9.215, 3.079, 6.495], [5.093, 0.871, 8.532], [1.306, 4.746, 6.891]], "N": [[6.47, 7.866, 9.498], [0.869, 10.342, 4.253], [7.244, 5.751, 2.229], [4.07, 4.439, 9.479], [3.703, 1.663, 1.481], [1.422, 5.847, 8.317], [8.653, 9.371, 9.907], [4.673, 2.308, 7.146], [2.765, 8.364, 5.42], [1.472, 7.789, 3.318], [6.834, 8.496, 1.904], [0.693, 0.96, 9.439], [2.077, 5.69, 1.07], [2.046, 5.179, 5.335], [4.223, 9.51, 2.72], [9.521, 7.019, 1.564], [0.349, 2.8, 5.408], [9.737, 4.285, 1.462], [7.588, 2.38, 5.894], [9.752, 0.585, 6.685], [4.739, 3.998, 2.166], [3.123, 2.345, 4.527], [9.234, 6.997, 8.623], [9.079, 3.258, 8.54]], "O": [[9.454, 5.514, 3.853], [6.163, 2.902, 9.893], [7.559, 6.738, 5.73], [0.809, 1.109, 1.618], [7.474, 3.188, 2.978], [3.454, 7.417, 9.371], [10.348, 7.408, 6.023], [1.463, 3.206, 0.144], [5.05, 7.22, 6.919], [6.976, 0.964, 8.301], [6.289, 4.68, 7.368], [1.713, 3.723, 2.75], [9.466, 4.921, 6.701], [3.598, 1.696, 9.362], [4.899, 6.741, 1.219], [9.572, 9.757, 1.986], [5.814, 8.36, 4.51], [1.723, 3.247, 7.845], [5.481, 0.064, 0.168], [7.315, 0.021, 4.789], [8.944, 8.356, 4.176], [7.275, 5.351, 9.73], [9.172, 1.565, 3.245], [5.723, 1.512, 3.547], [8.549, 1.684, 0.535], [2.903, 9.929, 0.31], [1.965, 0.775, 6.609], [5.867, 4.59, 4.909], [7.594, 9.117, 6.917], [4.519, 9.552, 7.968], [1.28, 8.843, 8.142], [0.973, 8.176, 0.257], [4.573, 0.027, 5.52], [4.021, 6.536, 3.494]], "Si": [[0.63, 1.154, 5.613], [8.922, 5.576, 2.311], [4.192, 0.057, 1.244], [0.01, 0.514, 2.882], [1.098, 4.242, 1.39]]}}, "structure_relaxed_by_dft": {"cubic_cell_side_angstrom": 10.352, "positions_angstrom": {"Al": [[4.557, 3.043, 0.505], [7.465, 1.769, 4.111], [8.548, 8.348, 2.454], [1.783, 3.57, 4.481], [7.858, 0.571, 6.637], [4.161, 2.434, 3.096], [2.702, 5.757, 9.574], [9.196, 6.141, 5.413], [5.877, 4.508, 9.074], [0.51, 7.262, 7.717], [6.27, 4.486, 3.082], [0.385, 8.469, 4.667], [9.631, 7.794, 10.239], [2.292, 8.695, 9.595], [5.994, 3.267, 6.222], [7.477, 8.517, 5.226], [7.733, 2.195, 9.37], [6.018, 5.966, 6.085], [2.582, 6.712, 4.586], [2.145, 1.376, 0.328], [1.046, 7.141, 1.716], [5.24, 7.804, 2.749], [8.803, 2.781, 1.93], [3.438, 3.104, 8.285], [6.626, 6.653, 0.69], [9.754, 0.321, 0.292], [7.935, 8.329, 8.443], [3.798, 5.571, 1.996], [3.569, 1.412, 5.942], [5.545, 10.158, 4.07], [0.751, 0.12, 7.83], [8.753, 5.179, 8.562], [4.945, 7.914, 8.594], [2.626, 9.22, 3.789], [4.223, 8.785, 6.256], [0.462, 2.764, 9.04], [6.88, 9.301, 0.267], [9.2, 3.098, 6.481], [5.089, 0.876, 8.55], [1.3, 4.741, 6.889]], "N": [[6.473, 7.866, 9.487], [0.885, 10.334, 4.24], [7.236, 5.746, 2.219], [4.067, 4.441, 9.472], [3.693, 1.66, 1.487], [1.412, 5.835, 8.316], [8.654, 9.369, 9.887], [4.675, 2.3, 7.149], [2.715, 8.356, 5.426], [1.475, 7.78, 3.313], [6.842, 8.483, 1.884], [0.698, 0.957, 9.426], [2.078, 5.679, 1.077], [2.045, 5.168, 5.331], [4.22, 9.5, 2.72], [9.514, 7.01, 1.559], [0.337, 2.791, 5.402], [9.728, 4.28, 1.452], [7.583, 2.382, 5.89], [9.747, 0.545, 6.666], [4.734, 3.991, 2.159], [3.126, 2.341, 4.53], [9.231, 6.994, 8.621], [9.069, 3.257, 8.525]], "O": [[9.439, 5.506, 3.849], [6.154, 2.903, 9.88], [7.555, 6.733, 5.739], [0.803, 1.111, 1.605], [7.468, 3.188, 2.982], [3.452, 7.407, 9.37], [10.336, 7.398, 6.026], [1.467, 3.202, 0.138], [5.032, 7.232, 6.905], [6.967, 0.963, 8.293], [6.261, 4.688, 7.356], [1.692, 3.691, 2.749], [9.466, 4.925, 6.697], [3.596, 1.714, 9.368], [4.904, 6.739, 1.219], [9.576, 9.737, 1.977], [5.837, 8.344, 4.473], [1.726, 3.244, 7.832], [5.481, 0.072, 0.16], [7.306, 0.025, 4.791], [8.947, 8.355, 4.182], [7.276, 5.353, 9.717], [9.155, 1.546, 3.238], [5.716, 1.499, 3.541], [8.538, 1.683, 0.534], [2.905, 9.925, 0.307], [1.966, 0.774, 6.605], [5.858, 4.591, 4.901], [7.581, 9.112, 6.912], [4.485, 9.55, 7.984], [1.287, 8.829, 8.137], [0.982, 8.161, 0.251], [4.567, 0.009, 5.522], [4.023, 6.536, 3.495]], "Si": [[0.624, 1.147, 5.602], [8.91, 5.569, 2.305], [4.191, 0.061, 1.249], [0.018, 0.507, 2.877], [1.097, 4.234, 1.392]]}}, "run_times": ["melt and quench on the learned potential PET-MAD-S 1.6 (with VASP's single points, to correct its pressure), 6 runs (103 to 105 atoms): 6,533 to 9,240 s each on 4 vCPUs (AMD EPYC).", "r²SCAN+rVV10 relaxation in VASP, 6 runs (103 to 105 atoms): 144 to 277 s each on 16 vCPUs (Intel Xeon).", "r²SCAN response to a field in VASP, 4 runs (103 to 105 atoms): 345 to 1,099 s each on 16 vCPUs (AMD EPYC, Intel Xeon).", "r²SCAN+rVV10 force constants in VASP, 4 runs (103 to 105 atoms): 366 to 883 s each on 16 vCPUs (AMD EPYC, Intel Xeon).", "r²SCAN+rVV10 elastic constants in VASP, 6 runs (103 to 105 atoms): 535 to 781 s each on 16 vCPUs (AMD EPYC, Intel Xeon).", "HSE06 levels in VASP, 4 runs (103 to 105 atoms): 96 to 277 s each on 16 vCPUs (AMD EPYC, Intel Xeon).", "r²SCAN optical spectrum in VASP, 4 runs (103 to 105 atoms): 264 to 604 s each on 16 vCPUs (AMD EPYC, Intel Xeon)."]}